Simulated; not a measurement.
{"formula": "CaCu", "space_group": "Pnma", "property": "orbital make-up of the electronic states", "method": {"name": "r²SCAN, with Löwdin's projections of the states", "program": "our DFT code", "known_error": "In our tests on 61 crystals, our DFT code and VASP agreed within 0.05 eV on a centre and 1 point on a share nine times in ten, but another choice of orbitals often changes a share by 10 to 60% of itself, and typically moves a centre by 0.1 eV, or by 0.3 for an early metal's d and 0.7 for a metal's p."}, "notes": ["Our DFT code projects the states on free atoms' orbitals, made orthogonal by Löwdin's method, and our own script averages over energy, so counts and shares are approximate.", "A shell's centre is the mean energy of the middle 80% of its filled states, over all its element's atoms, and its marks are the means around their 10% and 90% points. Its count includes its share of the bonds, so a formally empty shell has one too.", "Energies are from the Fermi level, and states are counted down to −12 eV. A shell may have gaps between its marks, so its centre is a mean and needn't be a level. Weight in a distant band can pull a mark far out, and the centre too.", "Densities of states are of both spins, and are converged to about 5%, except beside narrow peaks and in dips. Those at the Fermi level are averaged over about 0.1 eV, so beside a steep edge they take in its tail.", "The empty d shell of Ca is projected on for the shares, and not for the counts.", "The d shell of Ca is wide enough to take in part of the neighbours' states, so its weight at the Fermi level can be too high."], "caution": "Some of these results are doubtful; see the notes after them.", "values": {"filled_shells": {"Cu 3d": {"electrons_per_atom": 9.9, "centre_eV": -3.04, "lower_mark_eV": -3.6, "upper_mark_eV": -2.4}}, "states_at_the_fermi_level_per_eV_per_atom": 0.48, "mean_states_per_eV_per_atom_in_ranges_from_the_fermi_level": {"−1.5 to 0 eV": 0.37, "−0.3 to 0 eV": 0.43, "0 to 0.3 eV": 0.53, "0 to 1.5 eV": 0.79}, "shares_at_the_fermi_level_percent": {"Ca 3d": 45, "Cu 3d": 6, "the rest": 49}, "states_at_the_fermi_level_per_eV_per_atom_of_its_element": {"Ca 3d": 0.43, "Cu 3d": 0.054}}, "structure": {"cell": {"a": 38.776, "b": 4.211, "c": 5.777}, "sites": [["Ca", "4c", 0.0358, 0.25, 0.1236], ["Ca", "4c", 0.1359, 0.25, 0.3773], ["Ca", "4c", 0.2358, 0.25, 0.6362], ["Ca", "4c", 0.336, 0.25, 0.3831], ["Ca", "4c", 0.436, 0.25, 0.1239], ["Cu", "4c", 0.0057, 0.25, 0.6002], ["Cu", "4c", 0.1058, 0.25, 0.9006], ["Cu", "4c", 0.2058, 0.25, 0.1583], ["Cu", "4c", 0.3057, 0.25, 0.8593], ["Cu", "4c", 0.4057, 0.25, 0.6014]], "relaxed_in": "r²SCAN", "starting_structure": "a calculated one from the Materials Project"}, "ground_state": {"method": "r²SCAN", "program": "our DFT code", "energy_above_hull_meV_per_atom": 0, "magnetic_order": "none"}, "notes_on_the_results": {"notes": ["Within 1.5 eV of the Fermi level the density of states, per eV and atom and averaged over about 0.1 eV, is highest (1.12) at the upper end of that range. Within 1.5 eV of the Fermi level it is lowest (0.21) at −1.20 eV.", "The rest of the states lies in shells that aren't named, such as most elements' outer s, or in no orbital, as between the atoms. At the Fermi level it is so large that the named shells are a poor description. Most metals' empty p shells aren't projected on, so their neighbours' counts and shares take in part of that weight."]}, "run_times": {"this_property": ["Our DFT code, r²SCAN single point with density of states, 2 runs (40 atoms, 162 k-points, 576-point k-mesh for the density of states): 7.6 to 7.9 min each on 16 vCPUs (AMD EPYC).", "Of these, the runs added for the analysis of the shells (methods run: r²SCAN) used 2.0 vCPU-hours.", "Of these, the runs added for the analysis of the Fermi level (methods run: r²SCAN) used 2.1 vCPU-hours.", "A calculation may also rest on runs that weren't added for it."]}}